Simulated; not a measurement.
{"formula": "Y6C2Te3Se", "space_group": "C2/m", "property": "plasma frequency and Fermi velocity", "method": {"name": "r²SCAN", "program": "The DFT code and BoltzTraP2 26.3.1", "known_error": "In our tests on 28 metals, its plasma frequencies missed the measured ones by 13% in the median and were mostly too high, most of all in the magnets Fe and FeSn, at 1.7 and 2.6 times the measured."}, "notes": ["BoltzTraP2 interpolated the bands from 205 irreducible k-points. The sums over the Fermi surface are at 300 K, without spin–orbit coupling. The plasma frequency is Drude's, unscreened. All electrons are taken to have one mean free path λ, which isn't calculated. Correlations that make electrons heavier are left out."], "values": {"plasma_frequency_eV": 2.52, "rms_fermi_velocity_1e5_m_per_s": 3.71, "resistivity_times_mean_free_path_1e-16_ohm_m2": 31.7, "lowest_plasma_frequency_eV": 1.74, "highest_plasma_frequency_eV": 3.29, "resistivity_times_mean_free_path_along_best_axis_1e-16_ohm_m2": 18.9, "resistivity_times_mean_free_path_along_worst_axis_1e-16_ohm_m2": 58.7}, "structure": {"cell": {"a": 18.029, "b": 3.944, "c": 8.38, "beta": 105.98}, "sites": [["Y", "4i", 0.172, 0, 0.6392], ["Y", "4i", 0.1816, 0, 0.0519], ["Y", "4i", 0.4703, 0, 0.2437], ["C", "4i", 0.3296, 0, 0.164], ["Te", "2a", 0, 0, 0], ["Te", "4i", 0.342, 0, 0.6657], ["Se", "2c", 0, 0, 0.5]], "relaxed_in": "r²SCAN", "starting_structure": "a calculated one from the Alexandria database"}, "ground_state": {"method": "r²SCAN", "program": "dft", "energy_above_hull_meV_per_atom": 0, "magnetic_order": "none"}, "notes_on_the_results": {"notes": ["The plasma frequency is 3.29 eV along b, 2.27 at 7° from the normal to the ab plane and 1.74 at 7° from a, with a root mean square of 2.52. On their own k-mesh, these sums have 0.42 states per eV and atom at the Fermi level.", "The resistivity times λ is 18.9 × 10⁻¹⁶ Ω m² along b, 40.6 at 21° from the normal to the ab plane and 58.7 along [10−1], with a harmonic mean of 31.7."]}, "run_times": {"this_property": ["r²SCAN single point with band energies, 3 runs (12 atoms, 160 k-points): from 14 s (bands at 86 k-points) to 24 s (bands at 320 k-points) on 16 vCPUs, summing to 61 s.", "BoltzTraP2, band interpolation and Boltzmann transport, 2 runs (12 atoms, 2 bands): 2 s (86 irreducible k-points) and 2 s (205 irreducible k-points) on 4 vCPUs (AMD EPYC).", "Together these used 17 vCPU-minutes."]}}